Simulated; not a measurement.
{"formula": "Hf4BiAsP2", "space_group": "P-6m2", "property": "orbital make-up of the electronic states", "method": {"name": "r²SCAN, with Löwdin's projections of the states", "program": "our DFT code", "known_error": "In our tests on 61 crystals, our DFT code and VASP agreed within 0.05 eV on a centre and 1 point on a share nine times in ten, but another choice of orbitals often changes a share by 10 to 60% of itself, and typically moves a centre by 0.1 eV, or by 0.3 for an early metal's d and 0.7 for a metal's p."}, "notes": ["Our DFT code projects the states on free atoms' orbitals, made orthogonal by Löwdin's method, and our own script averages over energy, so counts and shares are approximate.", "A shell's centre is the mean energy of the middle 80% of its filled states, over all its element's atoms, and its marks are the means around their 10% and 90% points. Its count includes its share of the bonds, so a formally empty shell has one too.", "Energies are from the Fermi level, and states are counted down to −17 eV. A shell may have gaps between its marks, so its centre is a mean and needn't be a level. Weight in a distant band can pull a mark far out, and the centre too.", "Densities of states are of both spins, and are converged to about 5%, except beside narrow peaks and in dips. Those at the Fermi level are averaged over about 0.1 eV, so beside a steep edge they take in its tail.", "The rest of the states lies in shells that aren't named, such as most elements' outer s, or in no orbital, as between the atoms. Most metals' empty p shells aren't projected on, so their neighbours' counts and shares take in part of that weight.", "These states are calculated without spin–orbit coupling, which would split Bi 6p and Hf 5d."], "structure": {"cell": {"a": 3.767, "c": 12.985}, "sites": [["Hf", "2g", 0, 0, 0.3678], ["Hf", "2h", "1/3", "2/3", 0.1584], ["Bi", "1a", 0, 0, 0], ["As", "1d", "1/3", "2/3", 0.5], ["P", "2i", "2/3", "1/3", 0.2612]], "relaxed_in": "r²SCAN", "starting_structure": "a calculated one from the Open Quantum Materials Database"}, "values": {"filled_shells": {"Hf 5d": {"electrons_per_atom": 3.2, "centre_eV": -3.21, "lower_mark_eV": null, "upper_mark_eV": -0.6}, "Bi 6s": {"electrons_per_atom": 1.6, "centre_eV": -11.47, "lower_mark_eV": -12.6, "upper_mark_eV": -9.2}, "Bi 6p": {"electrons_per_atom": 3.6, "centre_eV": -3.09, "lower_mark_eV": -5.5, "upper_mark_eV": -0.9}, "As 4s": {"electrons_per_atom": 1.5, "centre_eV": -11.54, "lower_mark_eV": -12.5, "upper_mark_eV": -9.8}, "As 4p": {"electrons_per_atom": 3.8, "centre_eV": -3.53, "lower_mark_eV": -5.6, "upper_mark_eV": -1.9}, "P 3p": {"electrons_per_atom": 3.7, "centre_eV": -4.59, "lower_mark_eV": -6.2, "upper_mark_eV": -3.1}}, "states_at_the_fermi_level_per_eV_per_atom": 0.21, "mean_states_per_eV_per_atom_in_ranges_from_the_fermi_level": {"−1.5 to 0 eV": 0.39, "−0.3 to 0 eV": 0.2, "0 to 0.3 eV": 0.21, "0 to 1.5 eV": 0.37}, "shares_at_the_fermi_level_percent": {"Hf 5d": 87, "P 3p": 3, "Bi 6p": 2, "As 4p": 2, "Bi 6s": 1, "the rest": 6}, "states_at_the_fermi_level_per_eV_per_atom_of_its_element": {"Hf 5d": 0.36, "Bi 6s": 0.008, "Bi 6p": 0.033, "As 4s": 0.003, "As 4p": 0.03, "P 3p": 0.021}}, "ground_state": {"method": "r²SCAN", "program": "our DFT code", "energy_above_hull_meV_per_atom": 6, "magnetic_order": "none"}, "notes_on_the_results": {"notes": ["Part of Hf 5d lies far down, among the s bands, which pull its lower mark down to −8.9 eV, so that isn't given as a value.", "Within 1.5 eV of the Fermi level the density of states, per eV and atom and averaged over about 0.1 eV, is highest (0.67) at the upper end of that range. Within 1.5 eV of the Fermi level it is lowest (0.16) at −0.10 eV."]}, "run_times": {"this_property": ["Our DFT code, r²SCAN single point with density of states (8 atoms, 363 k-points, 2,000-point k-mesh for the density of states): 81 s on 4 vCPUs (AMD EPYC)."]}}